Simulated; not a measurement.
{"formula": "CrGeOS", "space_group": "Amm2", "property": "relaxed structure and formation energy", "method": {"name": "r²SCAN+rVV10", "program": "dft", "known_error": "On layered crystals in our tests, it missed measured formation enthalpies by 0.08 eV per atom and volumes by 1.9% on average. Its competing phases and elements may have used any of our builds. Put on one zero, their energies agreed within 0.13 meV per atom in nine of ten, but about one magnetic run in fifty ended in another state."}, "notes": ["A learned potential took the relaxation's first steps, and DFT finished it. No distortion of lower symmetry was looked for, except any that an order of spins or orbitals brings, so the crystal may be unstable against one.", "The hull is built from a list of measured and predicted phases of these elements, in the same method. Most of those were relaxed by a learned potential and then loosely by DFT, which in a few left the potential's cell as it was.", "In our tests the cohesive energies of 22 transition metals missed by 0.4 eV per atom on average, and a compound carries its elements' errors in proportion.", "The states at the Fermi level are averaged over about 0.1 eV.", "Without a U, r²SCAN+rVV10 can turn an insulating sulfide or selenide with moments into a metal, as r²SCAN did GaV₄S₈ in our tests, though most such metals had no gap in HSE06 either.", "r²SCAN+rVV10 can give a metal moments that are too large, or that the real one lacks, and can choose the wrong order."], "values": {"formation_energy_eV_per_atom": -0.873, "energy_above_hull_meV_per_atom": 459, "cohesive_energy_eV_per_atom": 4.31, "band_gap_eV": 0.0, "states_at_fermi_level_per_eV_per_atom": 0.51, "unenhanced_sommerfeld_coefficient_mJ_per_K2_per_mol_of_atoms": 1.21, "density_g_per_cm3": 4.8, "volume_Å3_per_atom": 14.93, "magnetic_order": "antiferromagnetic", "kind_of_order_is_decided_in_this_method": true, "net_moment_μB_per_formula_unit": 0.0, "dimensions_of_bonding": 2, "is_polar": true, "nearest_neighbours_Å": {"Ge–O": 2.03, "Cr–O": 2.05, "Cr–S": 2.44}, "neighbours": {"Cr": "2 O at 2.05 Å (92° apart) and 4 S at 2.44 Å [CrO₂S₄ trigonal prism]", "Ge": "2 O at 2.03 Å (102° apart), 2 Ge at 2.95 Å and 2 S at 3.03 Å", "O": "2 Ge at 2.03 Å and 2 Cr at 2.05 Å", "S": "4 Cr at 2.44 Å and 2 Ge at 3.03 Å"}, "shortest_distances_of_other_pairs_Å": {"Cr–Cr": 2.95, "Cr–Ge": 3.46}, "lowest_mixture_of_other_formulas": [{"formula": "Cr2O3", "space_group": "R-3c", "share_of_atoms": 0.417, "formation_energy_eV_per_atom": -2.488, "structure_is_from": "the Materials Project"}, {"formula": "Cr2S3", "space_group": "R-3", "share_of_atoms": 0.208, "formation_energy_eV_per_atom": -1.059, "structure_is_from": "the Materials Project"}, {"formula": "GeS2", "space_group": "I-42d", "share_of_atoms": 0.188, "formation_energy_eV_per_atom": -0.399, "structure_is_from": "the Materials Project"}, {"formula": "Ge", "share_of_atoms": 0.188}], "energy_above_that_mixture_meV_per_atom": 459}, "structure": {"cell": {"a": 2.946, "b": 3.163, "c": 12.816}, "sites": [["Cr", "2a", 0, 0, 0], ["Ge", "2b", 0.5, 0, 0.2891], ["O", "2b", 0.5, 0, 0.8886], ["S", "2b", 0.5, 0, 0.5878]], "relaxed_in": "r²SCAN+rVV10", "before_relaxation": {"source": "a calculated one from the Alexandria database", "space_group": "Amm2", "cell": {"a": 3.071, "b": 3.32, "c": 12.633}, "sites": [["Cr", "2a", 0, 0, 0], ["Ge", "2b", 0.5, 0, 0.2867], ["O", "2b", 0.5, 0, 0.8879], ["S", "2b", 0.5, 0, 0.5918]]}}, "notes_on_the_results": {"notes": ["Through its 2 O and 4 S, Cr shares faces with 2 Cr, edges with 2 Cr and 2 Ge, and corners with 4 Cr (Cr–S–Cr 125°) and 8 Ge. Through its 2 O and 2 S, Ge shares edges with 2 Cr and 2 Ge, and corners with 8 Cr.", "The strongest bonds, judged by their lengths, form layers, and the shortest contact between those is Ge–S at 3.03 Å. The longer bonds between the layers would make it count as three-dimensional if all were about 0.1 Å shorter, so calling it layered says little about how firmly the layers hold.", "The formation energy is relative to antiferromagnetic bcc Cr, diamond Ge, O₂ molecules and orthorhombic S₈.", "Another structure of this formula, one from Alexandria in space group Cm, lies 72 meV per atom below the crystal. That structure has a formation energy of −0.946 eV per atom and 17.1 Å³ per atom, and is listed with 4 atoms in its primitive cell. On its own mesh of k-points, that structure's gap is 0.6 eV in r²SCAN+rVV10 (a full calculation may find another magnetic order, and a gap that differs by about 1 eV)."]}, "run_times": {"relaxation_and_ground_state": ["The learned potential PET-OMat, first guess at the structure, which DFT may not use (4 atoms): 12 s on 4 vCPUs (Intel Xeon).", "r²SCAN+rVV10 single point, 9 runs: from 7 s (4 atoms, 512 k-points, light settings) to 17 s (4 atoms, 540 k-points, spin-polarised, light settings) on 4 vCPUs (AMD EPYC), summing to 1.7 min.", "r²SCAN+rVV10 single point, 4 runs (spin-polarised, light settings): from 6 s (8 atoms, 288 k-points) to 11 s (16 atoms, 160 k-points) on 16 vCPUs (AMD EPYC), summing to 33 s.", "r²SCAN+rVV10 relaxation, 8 runs (spin-polarised): from 14 s (8 atoms, 288 k-points, 8 steps) to 50 s (16 atoms, 160 k-points, 11 steps) on 16 vCPUs (AMD EPYC), summing to 3.6 min.", "r²SCAN+rVV10 single point with band energies (8 atoms, 845 k-points, bands at 501 k-points, spin-polarised): 33 s on 16 vCPUs (AMD EPYC).", "Together these used 82 vCPU-minutes."]}}